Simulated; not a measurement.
{"formula": "MgFe6Ga6", "space_group": "Immm", "property": "orbital make-up of the electronic states", "method": {"name": "r²SCAN, with Löwdin's projections of the states", "program": "our DFT code", "known_error": "In our tests on 61 crystals, our DFT code and VASP agreed within 0.05 eV on a centre and 1 point on a share nine times in ten, but another choice of orbitals often changes a share by 10 to 60% of itself, and typically moves a centre by 0.1 eV, or by 0.3 for an early metal's d and 0.7 for a metal's p."}, "notes": ["Our DFT code projects the states on free atoms' orbitals, made orthogonal by Löwdin's method, and our own script averages over energy, so counts and shares are approximate.", "A shell's centre is the mean energy of the middle 80% of its filled states, over all its element's atoms, and its marks are the means around their 10% and 90% points. Its count includes its share of the bonds, so a formally empty shell has one too.", "Energies are from the Fermi level, and states are counted down to −12 eV, or −17 for Ga 4s and Ga 4p. A shell may have gaps between its marks, so its centre is a mean and needn't be a level. Weight in a distant band can pull a mark far out, and the centre too.", "Densities of states are of both spins, and are converged to about 5%, except beside narrow peaks and in dips. Those at the Fermi level are averaged over about 0.1 eV, so beside a steep edge they take in its tail.", "The rest of the states lies in shells that aren't named, such as most elements' outer s, or in no orbital, as between the atoms. Most metals' empty p shells aren't projected on, so their neighbours' counts and shares take in part of that weight.", "The remaining notes are on the crystal's structure and ground state.", "r²SCAN can give a metal moments that are too large, or that the real one lacks, and can choose the wrong order."], "structure": {"cell": {"a": 4.992, "b": 8.463, "c": 8.614}, "sites": [["Mg", "2a", 0, 0, 0], ["Fe", "4h", 0, 0.254, 0.5], ["Fe", "8k", 0.25, 0.25, 0.25], ["Ga", "4g", 0, 0.3148, 0], ["Ga", "4i", 0, 0, 0.3401], ["Ga", "4j", 0.5, 0, 0.1763]], "relaxed_in": "r²SCAN", "starting_structure": "a calculated one, made by putting other elements into a structure from the Materials Project or the Crystallography Open Database and relaxing it with the learned potential PET-OMat"}, "values": {"filled_shells": {"Fe 3d": {"electrons_per_atom": 6.8, "centre_eV": -2.62, "lower_mark_eV": -4.5, "upper_mark_eV": -0.9}, "Ga 4s": {"electrons_per_atom": 1.3, "centre_eV": -6.8, "lower_mark_eV": -9.8, "upper_mark_eV": -2.6}, "Ga 4p": {"electrons_per_atom": 2.5, "centre_eV": -3.68, "lower_mark_eV": -8.1, "upper_mark_eV": -1.0}}, "states_at_the_fermi_level_per_eV_per_atom": 0.39, "mean_states_per_eV_per_atom_in_ranges_from_the_fermi_level": {"−1.5 to 0 eV": 0.61, "−0.3 to 0 eV": 0.39, "0 to 0.3 eV": 0.38, "0 to 1.5 eV": 0.54}, "shares_at_the_fermi_level_percent": {"Fe 3d": 63, "Ga 4p": 28, "Ga 4s": 3, "the rest": 5}, "states_at_the_fermi_level_per_eV_per_atom_of_its_element": {"Fe 3d": 0.52, "Ga 4s": 0.029, "Ga 4p": 0.24}}, "ground_state": {"method": "r²SCAN", "program": "our DFT code", "energy_above_hull_meV_per_atom": 0, "magnetic_order": "antiferromagnetic"}, "notes_on_the_results": {"notes": ["Within 1.5 eV of the Fermi level the density of states, per eV and atom and averaged over about 0.1 eV, is highest (0.97) at the lower end of that range. Within 1.5 eV of the Fermi level it is lowest (0.26) at +0.95 eV."]}, "run_times": {"this_property": ["Our DFT code, r²SCAN single point with density of states (26 atoms, 140 k-points, 832-point k-mesh for the density of states, spin-polarised): 3.2 min on 16 vCPUs (AMD EPYC)."]}}